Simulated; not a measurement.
{"formula": "Sc2Mo2Ge2C", "space_group": "C2/m", "property": "Bader charges", "method": {"name": "r²SCAN, with Bader's analysis of the density", "program": "our DFT code", "known_error": "In our tests on over 100 crystals, our DFT code's and VASP's mean charges of an element differed by 0.01 e in the median, and by about 0.3 e at most, in perchlorates, where our DFT code's match a calculation with all the electrons."}, "notes": ["A Bader charge is not an oxidation state: in a salt it's usually smaller, and in an alloy it also counts how the atoms share the space.", "Our own script averages the atoms' charges, and gives any maximum of the density on a bond between two like atoms of a non-metal or metalloid to those atoms.", "Electrons between the atoms, as in an electride, count as an atom's unless the density has a maximum there."], "structure": {"cell": {"a": 11.059, "b": 3.611, "c": 6.908, "beta": 123.3}, "sites": [["Sc", "4i", 0.437, 0, 0.7246], ["Mo", "4i", 0.2024, 0, 0.0833], ["Ge", "4i", 0.1353, 0, 0.6419], ["C", "2a", 0, 0, 0]], "relaxed_in": "r²SCAN", "starting_structure": "a calculated one from the Alexandria database"}, "values": {"mean_charges_e": {"Sc": 1.62, "Mo": 0.32, "Ge": -1.04, "C": -1.8}, "mean_basin_volumes_Å3": {"Sc": 11.2, "Mo": 17.0, "Ge": 22.3, "C": 14.2}}, "ground_state": {"method": "r²SCAN", "program": "our DFT code", "energy_above_hull_meV_per_atom": 63, "magnetic_order": "none"}, "run_times": {"this_property": ["Our DFT code, r²SCAN single point with Bader charges (7 atoms, 756 k-points): 26 s on 4 vCPUs (AMD EPYC)."]}}